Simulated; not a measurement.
{"formula": "Y3NiAlS7", "space_group": "P6_3", "property": "spontaneous polarisation and its reversal", "method": {"name": "r²SCAN, by the Berry phase along a path from a relaxed non-polar structure, at 0 K", "program": "The DFT code, with our own scripts for that structure, the path, the branch and the barrier", "known_error": "The error of these figures isn't known, since our tests against measurement counted no such run."}, "notes": ["Of six far references that were found, DFT was given only the two that a learned potential, PET-OMat, chose after relaxing each itself. No value here is the potential's.", "References were sought only in the crystal's primitive cell. An antipolar order that needs a larger cell wasn't tried, and could lie far lower, even below the crystal.", "The search can miss a real ferroelectric, as in our tests it did NaNO₂, which reverses by turning its groups.", "The remaining notes are on the crystal's structure and ground state.", "r²SCAN can choose the wrong magnetic order, or give one to a crystal that really has none."], "caution": "Some of these results are doubtful; see the notes after them.", "values": {"spontaneous_polarisation_μC_per_cm2": null, "switching_barrier_upper_bound_meV_per_atom": null, "polar_well_depth_upper_bound_meV_per_atom": null, "ideal_switching_field_upper_bound_MV_per_cm": null}, "structure": {"cell": {"a": 9.578, "c": 6.148}, "sites": [["Y", "6c", 0.1545, 0.3769, 0], ["Ni", "2a", 0, 0, 0.3337], ["Al", "2b", "1/3", "2/3", 0.4258], ["S", "2b", "1/3", "2/3", 0.7883], ["S", "6c", 0.0907, 0.5694, 0.2717], ["S", "6c", 0.1003, 0.2314, 0.5945]], "relaxed_in": "r²SCAN", "starting_structure": "a calculated one from the Materials Project"}, "ground_state": {"method": "r²SCAN", "program": "dft", "energy_above_hull_meV_per_atom": 4, "magnetic_order": "antiferromagnetic"}, "notes_on_the_results": {"notes": ["This run failed a check, so its figures are only in these notes, as calculated, and aren't given as values. The route that was found is so long and so high that it says little of the crystal's own polarisation.", "The polarisation came out as 37.4 μC/cm², along −c. The polarisation is the change from the reference, a non-polar structure halfway to the reversed crystal, on the one branch that the Berry phase follows over 11 points of a path from there to the crystal, which are interpolated and not relaxed. It is the charge that this route carries, and one that moves other atoms, or turns whole molecules, can give another size or the opposite sign.", "Relaxed with its symmetry held, the reference has space group P-1, and came out 218 meV per atom above the crystal.", "With its own axes and origin, it has a = 6.366 Å, b = 9.213 Å, c = 9.429 Å, alpha = 61.78°, beta = 87.85° and gamma = 84.72°, with Y at 2i (0.1782, 0.7981, 0.7968), Y at 2i (0.3032, 0.368, 0.8136), Y at 2i (0.3028, 0.8209, 0.3964), Ni at 1a (0, 0, 0), Ni at 1d (0.5, 0, 0), Al at 2i (0.2486, 0.4417, 0.2208), S at 1b (0, 0, 0.5), S at 1c (0, 0.5, 0), S at 1e (0.5, 0.5, 0), S at 1h (0.5, 0.5, 0.5), S at 2i (0.0366, 0.607, 0.6197), S at 2i (0.2154, 0.1075, 0.1116), S at 2i (0.2579, 0.7357, 0.1382), S at 2i (0.281, 0.0984, 0.7725) and S at 2i (0.4647, 0.2075, 0.3627).", "From the reference to the crystal, the crystal's sites move along the polarisation by Y +0.34, Ni −0.17, Al +0.80, S1 +0.11, S2 +0.20 and S3 −0.24 Å, measured from the mean of the S atoms. The largest shift in any direction is 1.48 Å, of Al.", "Barrier to reversal: 218 meV per atom, since the reference is the top of the path. Another route could be easier.", "Ideal switching field: 112 MV/cm, from the path's steepest slope of the energy against the polarisation, with the whole crystal turning over at once. Real crystals switch at far lower fields, by moving the walls between domains, if they don't break down first.", "The path has a gap at every point that was calculated, and the reference's is 0.20 eV.", "Another reference, in space group P-1, lies 270 meV per atom above the crystal. It gives no polarisation, since it came out with no gap, or one under 0.15 eV, which in a magnet may be a failing of the calculation.", "The search found only far references, which take a large shear, or a shift of over 1.2 Å for some atom or 0.56 Å as a root mean square. A real crystal may well not switch by so long a route.", "The remaining notes are on the crystal's structure and ground state.", "Without a U, the gap in r²SCAN of a compound with moments on an open d shell can be several times too narrow."]}, "run_times": {"this_property": ["The learned potential PET-OMat, screening of polarisation-switching paths (24 atoms, 6 paths): 46 s on 4 vCPUs (AMD EPYC).", "r²SCAN relaxation, 5 runs (24 atoms, spin-polarised): from 22 s (45 k-points, 2 steps) to 2.0 min (24 k-points, 15 steps) on 16 vCPUs (AMD EPYC), summing to 6.1 min.", "r²SCAN single point, 2 runs (24 atoms, spin-polarised): 41 s (80 k-points) and 74 s (200 k-points) on 16 vCPUs (AMD EPYC).", "r²SCAN single point with band energies, 4 runs (24 atoms, spin-polarised): from 38 s (80 k-points, bands at 15 k-points) to 3.0 min (200 k-points, bands at 245 k-points) on 16 vCPUs (AMD EPYC), summing to 5.5 min.", "r²SCAN single point with Berry-phase polarisation, 11 runs (24 atoms, 45 k-points, spin-polarised): 21 to 43 s each on 16 vCPUs (AMD EPYC), summing to 6.0 min.", "Together these used 5.3 vCPU-hours."]}}